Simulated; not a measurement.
{"formula": "C14H11F6N2OP", "space_group": "P-1", "property": "refractive index and optical absorption", "method": {"name": "r²SCAN+rVV10 by independent particles, moved to HSE06's gap, without excitons, local fields, phonons or spin–orbit coupling", "program": "dft", "known_error": "In our tests on three crystals of molecules or rare-gas atoms the refractive index was 6 to 9% too high, partly because their relaxed cells are denser than the measured ones."}, "notes": ["The onsets rest on HSE06's gap, which is too narrow in such crystals, and leave out excitons, which lower a real edge and so take back much of that error, or reverse it. In our two tests, that gap lay 0.3 and 0.4 eV above the measured edge of absorption.", "Coordinates of k are in the reciprocal axes of the conventional cell.", "The remaining notes are on the crystal's structure and ground state.", "In a crystal of molecules, the gap in r²SCAN+rVV10 was typically 35 to 45% narrower than by G₀W₀ in our tests."], "structure": {"cell": {"a": 8.091, "b": 8.436, "c": 11.567, "alpha": 93.36, "beta": 110.82, "gamma": 106.87}, "sites": [["C", "2i", 0.0158, 0.2777, 0.2071], ["C", "2i", 0.1268, 0.2392, 0.3128], ["C", "2i", 0.146, 0.9287, 0.6554], ["C", "2i", 0.2627, 0.8764, 0.7647], ["C", "2i", 0.2794, 0.7176, 0.9283], ["C", "2i", 0.2803, 0.5764, 0.5737], ["C", "2i", 0.3316, 0.301, 0.3543], ["C", "2i", 0.361, 0.7118, 0.5259], ["C", "2i", 0.392, 0.4997, 0.6555], ["C", "2i", 0.4156, 0.4406, 0.3097], ["C", "2i", 0.4457, 0.2259, 0.4376], ["C", "2i", 0.4399, 0.138, 0.1008], ["C", "2i", 0.4557, 0.9238, 0.8013], ["C", "2i", 0.4688, 0.7578, 0.963], ["H", "2i", 0.0684, 0.3495, 0.1463], ["H", "2i", 0.1213, 0.1068, 0.4611], ["H", "2i", 0.1299, 0.5288, 0.5471], ["H", "2i", 0.201, 0.6393, 0.9743], ["H", "2i", 0.2739, 0.7696, 0.4604], ["H", "2i", 0.2902, 0.1054, 0.0736], ["H", "2i", 0.3285, 0.3918, 0.6904], ["H", "2i", 0.3313, 0.5061, 0.2505], ["H", "2i", 0.3853, 0.1184, 0.4739], ["H", "2i", 0.4541, 0.2921, 0.9596], ["H", "2i", 0.4808, 0.9941, 0.2508], ["P", "2i", 0.0011, 0.2464, 0.85], ["O", "2i", 0.217, 0.0266, 0.5978], ["N", "2i", 0.0434, 0.1414, 0.3808], ["N", "2i", 0.1763, 0.7736, 0.8286], ["F", "2i", 0.0731, 0.3663, 0.7618], ["F", "2i", 0.0707, 0.8712, 0.0607], ["F", "2i", 0.1247, 0.6396, 0.1375], ["F", "2i", 0.1287, 0.1345, 0.8389], ["F", "2i", 0.1757, 0.3664, 0.9742], ["F", "2i", 0.1726, 0.8749, 0.2722]], "relaxed_in": "r²SCAN+rVV10", "starting_structure": "a measured one from the Crystallography Open Database"}, "values": {"refractive_index_at_long_wavelengths": 1.79, "electronic_permittivity": 3.27, "refractive_index_at_589_nm": 1.91, "refractive_index_at_589_nm_by_polarisation": {"at 42° from b": 1.48, "at 38° from c": 1.9, "nearly perpendicular to the bc plane": 2.36}, "birefringence_at_long_wavelengths": 0.618, "birefringence_at_589_nm": 0.877, "abbe_number": 5.7, "onset_of_direct_absorption_at_1_per_μm_eV": 2.91, "onset_above_band_gap_eV": 0.05, "onset_of_direct_absorption_at_10_per_μm_eV": 2.94, "direct_absorption_at_589_nm_per_μm": 0, "efficiency_of_an_ideal_solar_cell_0.5_μm_thick_by_direct_absorption_percent": 5.6}, "ground_state": {"method": "r²SCAN+rVV10", "program": "dft", "energy_above_hull_meV_per_atom": 190, "magnetic_order": "none"}, "notes_on_the_results": {"notes": ["Every transition is moved up by 0.59 eV, which makes the least direct gap 2.91 eV, as in HSE06. The band gap in HSE06 is 2.85 eV, and without phonons nothing is absorbed between the two.", "The transition across r²SCAN+rVV10's least direct gap, at a point near k = (0.5, 0, −0.39), is weak: its Kane energy 2|p|²/m is 0.70 eV, as a mean over polarisations. The first transition at that point whose mean Kane energy is 1 eV or more lies 0.05 eV higher. But absorption is strong just above that gap, so the transition across the least direct gap doesn't describe the edge.", "Some polarisation reaches 1 per μm at 2.91 eV, and at 3.97 eV all of them do, a spread of 1.07 eV. The first polarisation lies nearly perpendicular to the bc plane and the last at 42° from b, 56° apart.", "Up to 10 eV, the mean ε₂, smoothed by 0.1 eV, has 5 peaks, of which the lowest in energy and the most prominent are 4.6 at 3.2 eV, 2.3 at 5.3 eV, 3.4 at 6.0 eV and 0.60 at 8.5 eV.", "The mean indices, the absorption, its onsets and the efficiency are from n and k averaged over the three principal polarisations, whose permittivities are the eigenvalues of the complex tensor. The electronic permittivity is the mean of those eigenvalues in the static limit, and so needn't be the mean index squared.", "Sunlight (AM1.5G) offers 2.7 mA/cm² above the band gap of 2.85 eV, of which a film 500 nm thick on a mirror, with no reflection at its front, absorbs 2.4 by direct transitions. With only the radiative loss of a perfect absorber with that gap, a film's efficiency would be 5.6%.", "The remaining notes are on the crystal's structure and ground state.", "Its volume ends 7% smaller than in the measured structure from which it began. The calculation leaves out thermal and zero-point expansion."]}, "run_times": {"this_property": ["HSE06 single point with band energies (70 atoms, 18 k-points, bands at 7 k-points): 70 s on 32 vCPUs (Intel Xeon).", "r²SCAN+rVV10 single point with independent-particle optics (70 atoms, 32 k-points, 298 bands, k·p interpolation between the k-points): 1.8 min on 16 vCPUs (Intel Xeon).", "r²SCAN+rVV10 single point with independent-particle optics (70 atoms, 32 k-points, 1 k-point for the optics, 91 empty bands): 65 s on 16 vCPUs (Intel Xeon).", "Together these used 84 vCPU-minutes."]}}